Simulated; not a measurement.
{"molecule": "InCl3(PH3)", "what": "The cross section and rate for the ionisation of trichloro(phosphine)indium by electrons, with its polarisability, in the gas", "formula": "H3Cl3InP", "ligands": {"PH3": "phosphine"}, "about": "Each species is calculated as one molecule in vacuum, in its lowest form found. Molecules are chosen to fill series, and some have never been made.", "series": ["The ions of MCl3(PH3), in the gas", "The ions of In(PH3)X3, in the gas", "The ions of InCl3L (L neutral), in the gas", "The ions of InClₙ(PH3), in the gas"], "method": {"structure": "The lowest form found of the neutral, a singlet, from starts that the learned potential OrbMol-v2 proposed. It was relaxed in ωB97X-D3(BJ), in PySCF.", "cross_section": "The binary-encounter-Bethe (BEB) model of Kim and Rudd (Phys. Rev. A 50, 3954), a formula with no fitted constant, on the binding and kinetic energies of Hartree–Fock orbitals from PySCF 2.15.1. Those are in def2-TZVP. The level with the largest share (95%) of the orbital that ωB97X-D3(BJ)'s ion lacks is moved to ωB97M-V's vertical ionisation energy, as is any that lies above that, and the others keep Hartree–Fock's energies, which are often too deep. The rates depend strongly on those levels, so they're rougher than the peak. It's the total over all the ions that a collision gives, but leaves out excitation followed by autoionisation. Orbitals of like energies are listed together. Atoms beyond Ne have that basis uncontracted, and SBKJC core potentials, after Huo and Kim (Chem. Phys. Lett. 319, 576). Ionisation from those cores is left out.", "on_G₀W₀'s_levels": "The same sum, on ωB97X-D3(BJ)'s orbitals in that basis, with their binding energies from PySCF's G₀W₀ (density-fitted, by analytic continuation), and with no level moved. Each estimates a band of the photoelectron spectrum, without spin–orbit coupling, though beyond about 20 eV a real band often breaks up into satellites. Levels that DFT puts deeper than 40 eV only keep DFT's energies, and are marked so. A level's make-up is Löwdin's, in the free atoms' orbitals.", "dipole_and_polarisability": "ωB97M-V without its VV10 term, in PySCF, with all electrons in x2c-TZVPPall and diffuse functions. The polarisability is the electronic part alone, from the dipole in small static fields."}, "checks_against_measurements": ["On 13 measured peak cross sections of main-group molecules (etchants, CO2 and halides of Si, Ga, Ge and Sn), BEB on Hartree–Fock's levels is off by a mean of 1.54 Å² (20.6%), and it misses the limits that were set beforehand (20% in values, 50% in their differences, and 85% of those with the right sign). Its mean signed error is -9.8%, and its largest is 3.71 Å². Its differences between related molecules are 38% off, and 10 of the 11 that are clearly not zero have the right sign. On those 13, BEB on G₀W₀'s levels is off by 22.7%, and misses the limits too. On 7 more (alcohols, oxides of nitrogen and C2H2), which are too few to judge, the two are off by 12.5% and 20.6%, or 16.1% and 19.5% with a rough value for SiMe4.", "The rates, and the cross sections away from the peak, aren't checked.", "On 240 measured photoelectron bands up to 20 eV, of 50 small closed-shell molecules with no metal (matched in order), G₀W₀ is off by a mean of 0.24 eV (1.6%) and at most 1.0 eV, which passes the limit of 3% that was set beforehand. On 58 measured first bands of closed shells, many with heavy atoms, G₀W₀ is off by a mean of 0.15 eV (1.3%) and at most 0.5 eV, which passes the limit of 3% that was set beforehand. Radicals' aren't checked.", "On 16 measured polarisabilities (of hydrides, halides, three metallocenes and OsO4), ωB97M-V is off by a mean of 0.31 Å³ (3.6%), which passes the limit of 6% that was set beforehand, as do its trends. It had no case like this one, so this counts as unchecked."], "vertical_ionisation_energy_eV": {"ωB97M-V": 11.01, "PBE0-D3(BJ)": 10.47, "r²SCAN-D4": 10.16, "B2GP-PLYP-D3(BJ)": 10.8, "CCSD(T)": 11.08}, "Hartree–Fock_orbitals_[binding_eV,kinetic_eV,electrons]": [[11.8, 23.8, 2, "moved to the ionisation energy"], [12.0, 25.8, 4], [12.2, 23.5, 6], [13.3, 23.2, 4], [13.5, 19.8, 2], [16.1, 18.8, 2], [16.8, 16.9, 4], [25.6, 12.6, 2], [27.8, 53.6, 4], [28.5, 48.8, 2], [29.4, 122.5, 4], [30.2, 83.4, 6], [98.9, 89.6, 6], [146.1, 59.6, 2]], "BEB_cross_section_Å²": {"12 eV": 0.122, "15 eV": 2.26, "20 eV": 6.39, "30 eV": 11.8, "50 eV": 16.2, "70 eV": 17.0, "100 eV": 16.4, "200 eV": 12.9, "500 eV": 7.56, "1000 eV": 4.6}, "its_peak": {"eV": 71, "Å²": 17.0}, "BEB_rate_coefficient_for_Maxwellian_electrons_m³_per_s": {"kT = 2 eV": {"value": 2.9e-16, "with_the_methods'_highest_and_lowest_ionisation_energies": [2.8e-16, 3.4e-16]}, "kT = 3 eV": {"value": 2.9e-15, "with_the_methods'_highest_and_lowest_ionisation_energies": [2.9e-15, 3.2e-15]}, "kT = 5 eV": {"value": 2.1e-14, "with_the_methods'_highest_and_lowest_ionisation_energies": [2.1e-14, 2.3e-14]}, "kT = 10 eV": {"value": 1.2e-13, "with_the_methods'_highest_and_lowest_ionisation_energies": [1.2e-13, 1.2e-13]}}, "on_G₀W₀'s_levels": {"G₀W₀_levels_[binding_eV,kinetic_eV,electrons,make-up]": [[11.3, 25.2, 8, "92% Cl 3p"], [11.5, 24.1, 4, "99% Cl 3p"], [12.5, 23.7, 4, "88% Cl 3p"], [12.8, 20.1, 2, "46% Cl 3p, 30% P 3p"], [15.2, 19.2, 2, "41% Cl 3p, 26% In 5s"], [16.0, 17.0, 4, "49% H 1s, 47% P 3p"], [23.1, 17.8, 2, "52% P 3s, 33% H 1s"], [23.7, 66.2, 4, "49% Cl 3s, 44% In 4d"], [24.4, 63.0, 2, "44% In 4d, 40% Cl 3s"], [25.5, 120.8, 4, "99% In 4d"], [25.9, 66.7, 6, "53% In 4d, 41% Cl 3s"], [86.4, 89.8, 6, "100% In 4p", "DFT's"], [129.5, 60.4, 2, "99% In 4s", "DFT's"]], "BEB_cross_section_Å²": {"12 eV": 0.442, "15 eV": 3.13, "20 eV": 7.73, "30 eV": 13.7, "50 eV": 18.3, "70 eV": 19.0, "100 eV": 18.2, "200 eV": 14.2, "500 eV": 8.31, "1000 eV": 5.04}, "its_peak": {"eV": 68, "Å²": 19.0}, "BEB_rate_coefficient_for_Maxwellian_electrons_m³_per_s": {"kT = 2 eV": 4.1e-16, "kT = 3 eV": 3.9e-15, "kT = 5 eV": 2.7e-14, "kT = 10 eV": 1.4e-13}, "agreement": "Its first level, at 11.20 eV, is 2% above ωB97M-V's vertical ionisation energy without its spin–orbit shift. Its peak is 12% above that on Hartree–Fock's levels, and its rate at kT = 3 eV is 33% above theirs."}, "in_ωB97M-V": {"dipole_moment_D": 5.9, "mean_polarisability_Å³": 15.8}, "atoms_in_ωB97X-D3(BJ)_Å": "In 0.000 0.000 0.000; Cl 1.624 -1.447 -0.803; Cl -1.354 1.066 -1.551; Cl -0.900 -0.437 2.091; P 1.564 2.031 0.650; H 2.564 1.786 1.603; H 2.318 2.612 -0.381; H 0.948 3.166 1.198", "run_times": ["ωB97X-D3(BJ) relaxations of a neutral species, with its vibrations, and its single points in four functionals and with spin–orbit coupling, and its ions at that structure, its Hartree–Fock orbitals and its dipole in small fields, in PySCF (8 atoms): 622 s on 8 vCPUs (AMD EPYC).", "ωB97X-D3(BJ) single points of a neutral and its cation, with the neutral's Hartree–Fock orbitals and G0W0 levels, in PySCF (8 atoms): 111 s on 4 vCPUs (Intel Xeon)."]}